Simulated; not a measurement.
{"material": "amorphous Al₆₄La₁₈Y₁₈ oxide", "family": "amorphous high-κ oxides", "design": {"base": "Al", "second": "Y", "second_percent": 18, "third": "La", "third_percent": 18, "fourth": null, "fourth_percent": 0, "nitrogen": 0}, "nominal_atomic_percent": {"Al": 25.6, "La": 7.2, "O": 60.0, "Y": 7.2}, "method": "One cell of this glass, which learned potentials quenched from the melt and DFT then relaxed. One cell's values scatter about the glass's. Springs kept the hot anions from pairing. So fast a quench leaves more disorder than a real glass has, and the composition may really crystallise or unmix. VASP then calculated the cells in r²SCAN+rVV10 at one k-point, without spin. A cell counts as relaxed if no force is over 0.15 eV/Å. A learned potential proposes how the ions follow a strain or a field, and directions in which it slides are pinned. That can leave one cell's modulus a fifth too high. The moduli are Voigt's averages, an upper bound. Neighbours are counted within 1.32 times the cation's usual distance to its three nearest anions, and their means are over the cations. The mean bond length averages each kind of bond's median. The formation energy is from the elements' crystals and molecules, whose runs had their own cutoff and k-meshes, with no correction. The electrons' responses are plain r²SCAN's. The spectrum is of independent electrons on a finer mesh, with the empty bands raised by HSE06's shift. Tauc's line is fitted where α is 30,000 to 200,000 per cm, and no gap is given where it ends well below the cells' lowest transitions. The index is at 633 nm, from ε∞ in a finite field, with that spectrum's dispersion.", "check_against_measurements": {"summary": "Against measurements on dense films and bulk glasses of oxides and oxynitrides, this method's mean error, and its root-mean-square error in a change, were: density 1% low and 5% (45 cases); Young's modulus 18% low and 21% (29 cases); index 1% high and 3% (34 cases); dielectric constant κ 3% low and 37% (76 cases); Tauc gap 13% low and 23% (31 cases, and 1 with no value). Over amorphous materials of all sorts, they were 1% high and 2% for 50 bond lengths, and 1% high and 13% for 53 coordination numbers. No formation energy or thermal conductivity was compared.", "properties": {"density": {"bar": "met", "least_change_taken_as_resolved": "12%"}, "Young's modulus": {"bar": "missed, with an error in a change of 21% (23% among films), against a bar of 11% and 64% for predicting no change", "least_change_taken_as_resolved": "26%"}, "refractive index": {"bar": "missed, with an error in a change of 4.1% among films, against a bar of 3.5% and 19% for predicting no change", "least_change_taken_as_resolved": "7%"}, "dielectric constant κ": {"bar": "missed, with an error in a change of 37% (45% among films), against a bar of 15% and 90% for predicting no change", "least_change_taken_as_resolved": "57%"}, "Tauc gap": {"bar": "missed, with an error in a change of 23%, against a bar of 9% and 39% for predicting no change", "least_change_taken_as_resolved": "26%"}, "mean bond length": {"bar": "missed, with an error in a change of 2.7% among films, against a bar of 2% and 22% for predicting no change", "least_change_taken_as_resolved": "4%"}, "mean coordination number": {"bar": "missed, with an error in a change of 13% (15% among films), against a bar of 10% and 69% for predicting no change", "least_change_taken_as_resolved": "17%"}}}, "atoms_in_the_cell": {"Al": 26, "La": 7, "O": 60, "Y": 7}, "density_g_per_cm3": 4.238, "youngs_modulus_gpa": 109.127, "mean_coordination": 5.25, "mean_bond_length_angstrom": 2.065, "formation_energy_ev_per_atom": -3.439, "bulk_modulus_gpa": 95.288, "shear_modulus_gpa": 41.679, "failures": [], "structure_from_the_learned_potential": {"cubic_cell_side_angstrom": 10.842, "positions_angstrom": {"Al": [[10.422, 0.283, 1.551], [6.386, 7.878, 6.212], [2.556, 0.967, 2.968], [7.385, 4.482, 8.27], [1.996, 7.235, 8.41], [7.839, 4.362, 0.499], [4.405, 4.991, 7.049], [10.755, 9.027, 9.913], [0.584, 1.837, 4.782], [10.083, 2.42, 7.212], [4.548, 3.295, 9.184], [10.069, 6.56, 1.636], [10.723, 6.538, 4.322], [5.605, 5.168, 1.959], [3.665, 7.568, 6.181], [7.161, 1.913, 6.168], [0.553, 1.909, 9.924], [7.744, 10.261, 2.423], [5.808, 1.905, 3.156], [9.121, 0.125, 8.034], [7.468, 7.336, 3.354], [8.24, 8.339, 0.36], [3.619, 3.057, 1.238], [6.766, 9.383, 8.857], [4.845, 10.432, 7.023], [2.052, 4.866, 0.039]], "La": [[8.182, 4.406, 4.58], [2.037, 8.089, 1.11], [4.529, 9.365, 3.338], [3.251, 5.255, 3.74], [7.444, 1.453, 0.005], [10.68, 3.499, 2.119], [4.992, 6.76, 10.196]], "O": [[3.25, 1.368, 1.345], [10.2, 1.625, 0.427], [10.062, 2.865, 4.257], [4.497, 4.272, 5.425], [3.624, 3.396, 7.706], [3.294, 0.331, 6.857], [6.829, 8.969, 3.175], [7.886, 3.132, 1.71], [5.179, 1.839, 9.954], [6.569, 5.82, 3.23], [0.798, 2.6, 6.41], [0.377, 6.58, 8.066], [7.912, 3.606, 9.742], [9.716, 7.721, 10.459], [5.775, 1.016, 6.631], [2.242, 4.036, 1.745], [8.767, 1.241, 6.663], [2.345, 9.993, 3.07], [4.045, 9.143, 0.737], [7.642, 7.277, 5.132], [6.855, 8.216, 10.155], [2.234, 2.29, 4.204], [8.228, 10.055, 0.727], [2.858, 6.016, 7.045], [7.71, 0.003, 8.992], [5.035, 3.437, 2.307], [10.645, 8.057, 5.313], [10.351, 1.309, 8.577], [10.121, 9.527, 8.278], [5.201, 6.7, 6.777], [2.59, 8.494, 7.22], [6.418, 5.326, 0.453], [9.385, 10.561, 2.936], [10.016, 3.979, 7.872], [0.544, 0.193, 5.55], [7.386, 3.547, 6.789], [0.294, 7.623, 2.756], [1.889, 0.818, 9.519], [9.829, 5.667, 5.73], [6.522, 0.665, 2.143], [7.399, 8.701, 7.374], [0.784, 5.997, 0.729], [4.222, 6.226, 1.639], [1.568, 8.654, 9.522], [1.25, 5.445, 4.549], [8.234, 6.002, 8.331], [2.697, 6.293, 9.82], [8.476, 7.491, 1.888], [5.569, 4.701, 8.555], [3.686, 3.969, 10.571], [0.704, 1.076, 2.72], [0.283, 9.831, 0.614], [4.375, 0.997, 3.783], [5.075, 9.831, 8.679], [0.879, 3.658, 10.158], [3.522, 7.486, 4.432], [6.863, 2.312, 4.479], [5.077, 9.076, 5.877], [9.736, 5.574, 3.142], [9.296, 5.21, 0.679]], "Y": [[10.076, 5.363, 9.516], [0.299, 9.608, 3.949], [3.799, 2.175, 5.815], [0.864, 4.836, 6.617], [1.452, 10.426, 7.527], [9.316, 7.436, 6.964], [3.777, 0.116, 10.334]]}}, "structure_relaxed_by_dft": {"cubic_cell_side_angstrom": 10.846, "positions_angstrom": {"Al": [[10.435, 0.294, 1.56], [6.393, 7.875, 6.213], [2.569, 0.969, 2.97], [7.371, 4.49, 8.279], [1.997, 7.244, 8.404], [7.844, 4.38, 0.499], [4.403, 4.998, 7.063], [10.758, 9.048, 9.913], [0.59, 1.838, 4.768], [10.101, 2.41, 7.208], [4.547, 3.3, 9.192], [10.065, 6.57, 1.628], [10.717, 6.54, 4.32], [5.615, 5.15, 1.963], [3.677, 7.577, 6.187], [7.16, 1.907, 6.177], [0.554, 1.919, 9.926], [7.748, 10.266, 2.423], [5.804, 1.904, 3.156], [9.121, 0.128, 8.038], [7.472, 7.331, 3.355], [8.255, 8.343, 0.357], [3.622, 3.044, 1.227], [6.778, 9.384, 8.855], [4.84, 10.426, 7.031], [2.059, 4.867, 0.04]], "La": [[8.183, 4.401, 4.585], [2.012, 8.088, 1.088], [4.529, 9.361, 3.342], [3.249, 5.255, 3.738], [7.449, 1.468, 0.01], [10.688, 3.52, 2.113], [4.979, 6.807, 10.25]], "O": [[3.247, 1.356, 1.339], [10.217, 1.643, 0.44], [10.071, 2.88, 4.258], [4.474, 4.281, 5.43], [3.623, 3.4, 7.714], [3.295, 0.335, 6.872], [6.841, 8.974, 3.185], [7.884, 3.162, 1.723], [5.179, 1.841, 9.968], [6.572, 5.813, 3.234], [0.812, 2.592, 6.406], [0.38, 6.587, 8.06], [7.906, 3.614, 9.751], [9.748, 7.727, 10.484], [5.782, 0.995, 6.637], [2.239, 4.013, 1.742], [8.771, 1.243, 6.669], [2.351, 9.995, 3.06], [4.055, 9.099, 0.717], [7.64, 7.267, 5.131], [6.877, 8.212, 10.148], [2.25, 2.293, 4.204], [8.227, 10.059, 0.726], [2.861, 6.029, 7.062], [7.715, 0.003, 9.006], [5.032, 3.425, 2.305], [10.646, 8.059, 5.308], [10.353, 1.31, 8.585], [10.12, 9.532, 8.285], [5.208, 6.697, 6.78], [2.599, 8.507, 7.224], [6.422, 5.346, 0.456], [9.389, 10.571, 2.931], [10.031, 3.973, 7.863], [0.546, 0.195, 5.552], [7.371, 3.542, 6.804], [0.281, 7.63, 2.749], [1.89, 0.827, 9.519], [9.837, 5.666, 5.728], [6.533, 0.672, 2.14], [7.407, 8.708, 7.368], [0.8, 5.985, 0.763], [4.213, 6.201, 1.652], [1.565, 8.661, 9.521], [1.247, 5.452, 4.536], [8.243, 6.001, 8.326], [2.69, 6.308, 9.832], [8.463, 7.487, 1.879], [5.563, 4.712, 8.567], [3.683, 3.973, 10.574], [0.707, 1.076, 2.743], [0.288, 9.857, 0.608], [4.377, 0.981, 3.776], [5.081, 9.818, 8.686], [0.879, 3.668, 10.155], [3.528, 7.489, 4.432], [6.846, 2.313, 4.489], [5.071, 9.067, 5.886], [9.718, 5.589, 3.138], [9.31, 5.219, 0.666]], "Y": [[10.084, 5.36, 9.502], [0.306, 9.612, 3.95], [3.804, 2.173, 5.822], [0.869, 4.835, 6.612], [1.451, 10.442, 7.53], [9.325, 7.438, 6.961], [3.772, 0.1, 10.333]]}}, "run_times": ["melt and quench on the learned potential PET-MAD-S 1.6 (with VASP's single points, to correct its pressure), 6 runs (100 atoms): 4,751 to 6,690 s each on 4 vCPUs (AMD EPYC).", "r²SCAN+rVV10 relaxation in VASP, 6 runs (100 atoms): 245 to 651 s each on 16 vCPUs (AMD EPYC, Intel Xeon).", "r²SCAN response to a field in VASP, 4 runs (100 atoms): 2,147 to 2,490 s each on 16 vCPUs (AMD EPYC).", "r²SCAN+rVV10 force constants in VASP, 4 runs (100 atoms): 572 to 833 s each on 16 vCPUs (AMD EPYC, Intel Xeon).", "r²SCAN+rVV10 elastic constants in VASP, 6 runs (100 atoms): 856 to 2,325 s each on 16 vCPUs (AMD EPYC, Intel Xeon).", "HSE06 levels in VASP, 4 runs (100 atoms): 135 to 261 s each on 16 vCPUs (AMD EPYC, Intel Xeon).", "r²SCAN optical spectrum in VASP, 4 runs (100 atoms): 649 to 1,295 s each on 16 vCPUs (AMD EPYC, Intel Xeon)."]}